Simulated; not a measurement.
{"formula": "CoBr2", "space_group": "P-3m1", "property": "Bader charges", "method": {"name": "r²SCAN+U+rVV10 (U = 2.3 eV on Co), with Bader's analysis of the density", "program": "our DFT code", "known_error": "In our tests on over 100 crystals, our DFT code's and VASP's mean charges of an element differed by 0.01 e in the median, and by about 0.3 e at most, in perchlorates, where our DFT code's match a calculation with all the electrons."}, "notes": ["A Bader charge is not an oxidation state: in a salt it's usually smaller, and in an alloy it also counts how the atoms share the space.", "Our own script averages the atoms' charges, and gives any maximum of the density on a bond between two like atoms of a non-metal or metalloid to those atoms.", "The remaining notes are on the crystal's structure and ground state.", "In our tests on five chlorides and bromides, the gap in r²SCAN with a U was up to 1.5 eV too narrow.", "r²SCAN+U+rVV10 can choose the wrong magnetic order, or give one to a crystal that really has none."], "values": {"mean_charges_e": {"Co": 1.13, "Br": -0.57}, "mean_basin_volumes_Å3": {"Co": 11.4, "Br": 31.3}}, "structure": {"cell": {"a": 3.745, "c": 6.101}, "sites": [["Co", "1a", 0, 0, 0], ["Br", "2d", "1/3", "2/3", 0.2356]], "relaxed_in": "r²SCAN+U+rVV10 (U = 2.3 eV on Co)", "starting_structure": "a calculated one from the Materials Project"}, "ground_state": {"method": "r²SCAN+U+rVV10", "program": "our DFT code", "energy_above_hull_meV_per_atom": 0, "magnetic_order": "antiferromagnetic"}, "run_times": {"this_property": ["Our DFT code, r²SCAN+U+rVV10 single point with Bader charges (6 atoms, 300 k-points, spin-polarised): 21 s on 4 vCPUs (AMD EPYC)."]}}